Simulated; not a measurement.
{"formula": "Ca5Ag2Au2", "space_group": "Cmce", "property": "plasma frequency and Fermi velocity", "method": {"name": "r²SCAN", "program": "The DFT code and BoltzTraP2 26.3.1", "known_error": "In our tests on 28 metals, its plasma frequencies missed the measured ones by 13% in the median and were mostly too high, most of all in the magnets Fe and FeSn, at 1.7 and 2.6 times the measured."}, "notes": ["BoltzTraP2 interpolated the bands from 1352 irreducible k-points. The sums over the Fermi surface are at 300 K, without spin–orbit coupling. The plasma frequency is Drude's, unscreened. All electrons are taken to have one mean free path λ, which isn't calculated. Correlations that make electrons heavier are left out."], "values": {"plasma_frequency_eV": 3.11, "rms_fermi_velocity_1e5_m_per_s": 4.37, "resistivity_times_mean_free_path_1e-16_ohm_m2": 23.8, "lowest_plasma_frequency_eV": 2.89, "highest_plasma_frequency_eV": 3.51, "resistivity_times_mean_free_path_along_best_axis_1e-16_ohm_m2": 19.2, "resistivity_times_mean_free_path_along_worst_axis_1e-16_ohm_m2": 27.5}, "structure": {"cell": {"a": 15.616, "b": 7.862, "c": 7.994}, "sites": [["Ca", "4a", 0, 0, 0], ["Ca", "16g", 0.1349, 0.1723, 0.3305], ["Ag", "8d", 0.2064, 0, 0], ["Au", "8f", 0, 0.1274, 0.6282]], "relaxed_in": "r²SCAN", "starting_structure": "a calculated one from the Alexandria database"}, "ground_state": {"method": "r²SCAN", "program": "dft", "energy_above_hull_meV_per_atom": 42, "magnetic_order": "none"}, "notes_on_the_results": {"notes": ["The plasma frequency is 3.51 eV along c, 2.90 along b and 2.89 along a, with a root mean square of 3.11. On their own k-mesh, these sums have 0.53 states per eV and atom at the Fermi level.", "The resistivity times λ is 19.2 × 10⁻¹⁶ Ω m² along c, 26.8 along a and 27.5 along b, with a harmonic mean of 23.8."]}, "run_times": {"this_property": ["r²SCAN single point with band energies, 10 runs (18 atoms, 90 k-points): from 18 s (bands at 36 k-points) to 78 s (bands at 320 k-points) on 16 vCPUs, summing to 9.7 min.", "BoltzTraP2, band interpolation and Boltzmann transport, 5 runs (18 atoms, 9 bands): from 3 s (36 irreducible k-points) to 10 s (1,352 irreducible k-points) on 4 vCPUs (Intel Xeon), summing to 24 s.", "Together these used 2.6 vCPU-hours."]}}